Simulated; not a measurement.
{"formula": "Y3AgSiS7", "space_group": "P6_3", "property": "relaxed structure and formation energy", "method": {"name": "r²SCAN", "program": "dft", "known_error": "On compounds other than oxides and halides in our tests, it missed measured formation enthalpies by 0.06 eV per atom and volumes by 1.6% on average. Its competing phases and elements may have used any of our builds. Put on one zero, their energies agreed within 0.13 meV per atom in nine of ten, but about one magnetic run in fifty ended in another state."}, "notes": ["The hull is built from a list of measured and predicted phases of these elements, in the same method. Most of those were relaxed by a learned potential and then loosely by DFT, which in a few left the potential's cell as it was.", "In our tests the cohesive energies of 22 transition metals missed by 0.4 eV per atom on average, and a compound carries its elements' errors in proportion.", "A label such as S1 counts that element's sites, in the structure's order.", "Our list of phases has no other structure of this formula, so none was compared.", "r²SCAN puts Cu's and Ag's filled d levels too high, so such a compound's gap is typically 0.6 to 1.1 eV too narrow, and can close."], "values": {"formation_energy_eV_per_atom": -1.709, "energy_above_hull_meV_per_atom": 11, "cohesive_energy_eV_per_atom": 5.09, "band_gap_eV": 2.2, "gap_is_direct": false, "least_direct_gap_eV": 2.41, "density_g_per_cm3": 4.2, "volume_Å3_per_atom": 20.65, "magnetic_order": "none", "dimensions_of_bonding": 3, "is_polar": true, "nearest_neighbours_Å": {"Si–S": 2.1, "Ag–S": 2.42, "Y–S": 2.78}, "neighbours": {"Ag": "3 S at 2.42 Å, 2 Ag at 2.83 Å and 3 Y at 3.21 Å [AgS₃ trigonal plane]", "Y": "8 S at 2.78 to 3.08 Å and 1 Ag at 3.21 Å", "Si": "4 S (1 at 2.10 and 3 at 2.14 Å) [SiS₄ tetrahedron, angles 105 to 113°]", "S1": "1 Si at 2.10 Å and 3 Y at 2.99 Å", "S2": "1 Ag at 2.42 Å and 4 Y at 2.80 to 3.08 Å", "S3": "1 Si at 2.14 Å and 3 Y (1 at 2.78, 1 at 2.89 and 1 at 3.03 Å)"}, "shortest_distances_of_other_pairs_Å": {"Y–Si": 3.56}, "lowest_mixture_of_other_formulas": [{"formula": "Y2S3", "space_group": "Ia-3", "share_of_atoms": 0.431, "formation_energy_eV_per_atom": -2.408, "structure_is_by_analogy": true}, {"formula": "Y4Si3S12", "space_group": "P2_1/c", "share_of_atoms": 0.369, "formation_energy_eV_per_atom": -1.633, "structure_is_by_analogy": true}, {"formula": "Ag10Si3S11", "space_group": "P-1", "share_of_atoms": 0.2, "formation_energy_eV_per_atom": -0.4, "structure_is_from": "the Materials Project"}], "energy_above_that_mixture_meV_per_atom": 11}, "structure": {"cell": {"a": 10.05, "c": 5.665}, "sites": [["Ag", "2a", 0, 0, 0], ["Y", "6c", 0.1284, 0.361, 0.431], ["Si", "2b", "1/3", "2/3", 0.8389], ["S", "2b", "1/3", "2/3", 0.2097], ["S", "6c", 0.0994, 0.2731, 0.9568], ["S", "6c", 0.1106, 0.5865, 0.689]], "relaxed_in": "r²SCAN", "before_relaxation": {"source": "a guess, made by putting other elements into another crystal's structure, and relaxing or resizing it with learned potentials", "space_group": "P6_3", "cell": {"a": 10.038, "c": 5.67}, "sites": [["Ag", "2a", 0, 0, 0], ["Y", "6c", 0.1265, 0.3595, 0.4174], ["Si", "2b", "1/3", "2/3", 0.8259], ["S", "2b", "1/3", "2/3", 0.1963], ["S", "6c", 0.0981, 0.274, 0.9426], ["S", "6c", 0.1109, 0.5879, 0.6742]]}}, "notes_on_the_results": {"notes": ["DFT reaches this structure both by itself and after a learned potential has taken the relaxation's first steps. No distortion of lower symmetry was looked for, except any that an order of spins or orbitals brings, so the crystal may be unstable against one.", "Through its 3 S, Ag shares edges with 3 Y, and corners with 6 Y. Through its 8 S, Y shares faces with 2 Y, edges with 1 Ag, 4 Y and 1 Si, and corners with 2 Ag, 6 Y and 2 Si. Through its 4 S, Si shares edges with 3 Y, and corners with 6 Y.", "The formation energy is relative to fcc Ag, hcp Y (ferromagnetic in r²SCAN, unlike the real metal; the moments lower that metal by about 40 meV per Y atom), diamond Si and orthorhombic S₈.", "The Y₂S₃ in the mixture lies 9 meV per atom below a measured form, which is in space group P2_1/m (COD 4030479).", "The relaxed crystal is itself among the listed phases, one built by analogy with a form of Sm₃AgSiS₇.", "No moments survive from a start with parallel spins.", "The band gap is indirect, from a point near k = (0, 0, 0.29) to K. The least direct gap lies at a point near k = (0.33, 0.22, 0). Here k is in the reciprocal axes of the conventional cell."]}, "run_times": {"relaxation_and_ground_state": ["The learned potential PET-MAD, first guess at the structure, which DFT may not use (24 atoms): 15 s on 4 vCPUs (AMD EPYC).", "r²SCAN single point, 2 runs (24 atoms, 36 k-points, spin-polarised): 40 to 44 s each on 4 vCPUs (AMD EPYC).", "r²SCAN single point (24 atoms, 112 k-points): 11 s on 16 vCPUs (AMD EPYC).", "r²SCAN relaxation (24 atoms, 36 k-points, 7 steps): 19 s on 16 vCPUs (AMD EPYC).", "r²SCAN relaxation (24 atoms, 16 k-points, 6 steps): 27 s on 4 vCPUs (AMD EPYC).", "r²SCAN single point with band energies, 4 runs (24 atoms, 36 k-points): from 13 s (bands at 14 k-points) to 18 s (bands at 33 k-points) on 16 vCPUs (AMD EPYC), summing to 59 s.", "Together these used 32 vCPU-minutes."]}}